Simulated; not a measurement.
{"formula": "C8H8Ag2CoN6O11", "space_group": "P-1", "property": "electric field gradients and quadrupole couplings", "method": {"name": "r²SCAN+rVV10", "program": "dft", "known_error": "In our tests on 74 crystals, none a known magnet or with a U, 83 quadrupole couplings lay typically 10% from the measured ones, but small ones can be far off, and in four salts with nearly degenerate d orbitals Fe's Mössbauer splittings were mostly 1.6 to 3 times too large."}, "notes": ["The gradients are for atoms at rest. Vzz is the tensor's principal value of largest size. A coupling is the size of eQVzz/h, for the isotope's tabulated quadrupole moment Q (Stone, IAEA, INDC(NDS)-0833, 2021). A site's number counts its element's sites in the structure's order.", "The gradients are those of the magnetic state, whose order, uneven filling of the orbitals or slight distortion can give a site a gradient or an asymmetry that the structure's symmetry forbids. Where it makes a site's atoms differ, the largest is given. An NQR line leaves out the hyperfine field of that order, which would split it.", "Our tests had no ²H, and no ¹⁴N in a molecule. Where water or a CH₃, NH₃ or NH₄ group turns, a measured coupling is an average, and can be far smaller.", "The remaining notes are on the crystal's structure and ground state.", "Without a U, the gap in r²SCAN+rVV10 of a compound with moments on an open d shell can be several times too narrow.", "r²SCAN+rVV10 can choose the wrong magnetic order, or give one to a crystal that really has none."], "caution": "Some of these results are doubtful; see the notes after them.", "values": {"sites": {"Ag1": {"Vzz_1e21_V_per_m2": 19.1, "asymmetry": 0.6}, "Ag2": {"Vzz_1e21_V_per_m2": -20.3, "asymmetry": 0.24}, "Co": {"Vzz_1e21_V_per_m2": 11.9, "asymmetry": 0.84, "Vzz_axis": "at 66° to its shortest bond (to O)", "isotope": "59Co", "quadrupole_coupling_size_MHz": 121, "highest_NQR_line_MHz": 24.0}, "C1": {"Vzz_1e21_V_per_m2": -1.49, "asymmetry": 0.66}, "C2": {"Vzz_1e21_V_per_m2": 3.28, "asymmetry": 0.22}, "C3": {"Vzz_1e21_V_per_m2": -1.3, "asymmetry": 0.28}, "C4": {"Vzz_1e21_V_per_m2": 3.22, "asymmetry": 0.7}, "C5": {"Vzz_1e21_V_per_m2": 3.35, "asymmetry": 0.61}, "C6": {"Vzz_1e21_V_per_m2": 3.37, "asymmetry": 0.25}, "C7": {"Vzz_1e21_V_per_m2": -1.47, "asymmetry": 0.77}, "C8": {"Vzz_1e21_V_per_m2": -1.19, "asymmetry": 0.15}, "O1": {"Vzz_1e21_V_per_m2": -11.4, "asymmetry": 0.76, "isotope": "17O", "quadrupole_coupling_size_MHz": 7.05, "highest_NQR_line_MHz": 1.94}, "O2": {"Vzz_1e21_V_per_m2": 9.6, "asymmetry": 0.95, "isotope": "17O", "quadrupole_coupling_size_MHz": 5.94, "highest_NQR_line_MHz": 1.59}, "O3": {"Vzz_1e21_V_per_m2": 11.9, "asymmetry": 0.07, "isotope": "17O", "quadrupole_coupling_size_MHz": 7.38, "highest_NQR_line_MHz": 2.21}, "O4": {"Vzz_1e21_V_per_m2": 10.3, "asymmetry": 0.92, "isotope": "17O", "quadrupole_coupling_size_MHz": 6.36, "highest_NQR_line_MHz": 1.7}, "O5": {"Vzz_1e21_V_per_m2": -10.1, "asymmetry": 0.84, "isotope": "17O", "quadrupole_coupling_size_MHz": 6.28, "highest_NQR_line_MHz": 1.7}, "O6": {"Vzz_1e21_V_per_m2": -10.4, "asymmetry": 0.91, "isotope": "17O", "quadrupole_coupling_size_MHz": 6.46, "highest_NQR_line_MHz": 1.73}, "O7": {"Vzz_1e21_V_per_m2": -14.0, "asymmetry": 0.29, "isotope": "17O", "quadrupole_coupling_size_MHz": 8.65, "highest_NQR_line_MHz": 2.55}, "O8": {"Vzz_1e21_V_per_m2": 12.0, "asymmetry": 0.04, "isotope": "17O", "quadrupole_coupling_size_MHz": 7.42, "highest_NQR_line_MHz": 2.23}, "O9": {"Vzz_1e21_V_per_m2": -14.4, "asymmetry": 0.63, "isotope": "17O", "quadrupole_coupling_size_MHz": 8.92, "highest_NQR_line_MHz": 2.51}, "O10": {"Vzz_1e21_V_per_m2": -12.4, "asymmetry": 0.4, "isotope": "17O", "quadrupole_coupling_size_MHz": 7.69, "highest_NQR_line_MHz": 2.24}, "O11": {"Vzz_1e21_V_per_m2": -12.2, "asymmetry": 0.54, "isotope": "17O", "quadrupole_coupling_size_MHz": 7.55, "highest_NQR_line_MHz": 2.15}, "N1": {"Vzz_1e21_V_per_m2": 7.07, "asymmetry": 0.87, "isotope": "14N", "quadrupole_coupling_size_MHz": 3.49, "highest_NQR_line_MHz": 3.38}, "N2": {"Vzz_1e21_V_per_m2": -7.11, "asymmetry": 0.54, "isotope": "14N", "quadrupole_coupling_size_MHz": 3.51, "highest_NQR_line_MHz": 3.11}, "N3": {"Vzz_1e21_V_per_m2": -6.72, "asymmetry": 0.66, "isotope": "14N", "quadrupole_coupling_size_MHz": 3.32, "highest_NQR_line_MHz": 3.04}, "N4": {"Vzz_1e21_V_per_m2": 6.7, "asymmetry": 0.94, "isotope": "14N", "quadrupole_coupling_size_MHz": 3.31, "highest_NQR_line_MHz": 3.26}, "N5": {"Vzz_1e21_V_per_m2": -6.6, "asymmetry": 0.61, "isotope": "14N", "quadrupole_coupling_size_MHz": 3.26, "highest_NQR_line_MHz": 2.94}, "N6": {"Vzz_1e21_V_per_m2": -6.35, "asymmetry": 0.63, "isotope": "14N", "quadrupole_coupling_size_MHz": 3.14, "highest_NQR_line_MHz": 2.84}, "H1": {"Vzz_1e21_V_per_m2": 2.88, "asymmetry": 0.14, "isotope": "2H", "quadrupole_coupling_size_MHz": 0.199, "highest_NQR_line_MHz": 0.156}, "H2": {"Vzz_1e21_V_per_m2": 3.02, "asymmetry": 0.13, "isotope": "2H", "quadrupole_coupling_size_MHz": 0.209, "highest_NQR_line_MHz": 0.163}, "H3": {"Vzz_1e21_V_per_m2": 1.62, "asymmetry": 0.27, "isotope": "2H", "quadrupole_coupling_size_MHz": 0.112, "highest_NQR_line_MHz": 0.092}, "H4": {"Vzz_1e21_V_per_m2": 0.8, "asymmetry": 0.55, "isotope": "2H", "quadrupole_coupling_size_MHz": 0.055, "highest_NQR_line_MHz": 0.049}, "H5": {"Vzz_1e21_V_per_m2": 3.42, "asymmetry": 0.08, "isotope": "2H", "quadrupole_coupling_size_MHz": 0.236, "highest_NQR_line_MHz": 0.182}, "H6": {"Vzz_1e21_V_per_m2": 2.3, "asymmetry": 0.14, "isotope": "2H", "quadrupole_coupling_size_MHz": 0.159, "highest_NQR_line_MHz": 0.125}, "H7": {"Vzz_1e21_V_per_m2": 3.77, "asymmetry": 0.12, "isotope": "2H", "quadrupole_coupling_size_MHz": 0.261, "highest_NQR_line_MHz": 0.204}, "H8": {"Vzz_1e21_V_per_m2": 3.27, "asymmetry": 0.15, "isotope": "2H", "quadrupole_coupling_size_MHz": 0.226, "highest_NQR_line_MHz": 0.178}}}, "structure": {"cell": {"a": 6.119, "b": 8.637, "c": 14.129, "alpha": 75.15, "beta": 90.24, "gamma": 89.2}, "sites": [["Ag", "2i", 0.123, 0.0676, 0.3946], ["Ag", "2i", 0.2012, 0.4886, 0.7599], ["Co", "2i", 0.0353, 0.9447, 0.1439], ["C", "2i", 0.167, 0.2711, 0.0701], ["C", "2i", 0.1835, 0.2451, 0.1766], ["C", "2i", 0.2093, 0.3989, 0.9905], ["C", "2i", 0.2847, 0.5604, 0.9883], ["C", "2i", 0.3704, 0.4783, 0.3868], ["C", "2i", 0.3815, 0.1602, 0.5866], ["C", "2i", 0.4652, 0.7845, 0.4959], ["C", "2i", 0.4723, 0.6548, 0.5787], ["O", "2i", 0.0328, 0.755, 0.2655], ["O", "2i", 0.1359, 0.1057, 0.2257], ["O", "2i", 0.1883, 0.4755, 0.4352], ["O", "2i", 0.1997, 0.2367, 0.5802], ["O", "2i", 0.2389, 0.3583, 0.2123], ["O", "2i", 0.2889, 0.9852, 0.8297], ["O", "2i", 0.3124, 0.6615, 0.911], ["O", "2i", 0.3221, 0.5873, 0.0741], ["O", "2i", 0.3503, 0.8813, 0.1122], ["O", "2i", 0.4105, 0.5906, 0.3156], ["O", "2i", 0.4384, 0.0439, 0.6546], ["N", "2i", 0.0867, 0.2026, 0.9381], ["N", "2i", 0.0893, 0.153, 0.0348], ["N", "2i", 0.1596, 0.3511, 0.9095], ["N", "2i", 0.1696, 0.7866, 0.5795], ["N", "2i", 0.2749, 0.8617, 0.4991], ["N", "2i", 0.2856, 0.6614, 0.6282], ["H", "2i", 0.0446, 0.2355, 0.6745], ["H", "2i", 0.1767, 0.7028, 0.2856], ["H", "2i", 0.1826, 0.3763, 0.4949], ["H", "2i", 0.2878, 0.4869, 0.1369], ["H", "2i", 0.306, 0.8698, 0.859], ["H", "2i", 0.3318, 1.0053, 0.7585], ["H", "2i", 0.3761, 0.7748, 0.1032], ["H", "2i", 0.4868, 0.9242, 0.1313]], "relaxed_in": "r²SCAN+rVV10", "starting_structure": "a measured one from the Crystallography Open Database"}, "ground_state": {"method": "r²SCAN+rVV10", "program": "dft", "energy_above_hull_meV_per_atom": 182, "magnetic_order": "antiferromagnetic"}, "notes_on_the_results": {"notes": ["By Löwdin's projections, Co's d orbitals hold 7.24 electrons, and dxy + dx²−y² − (dxz + dyz)/2 − dz² is +0.39, with z along the axis of Vzz. These counts move charge from anions to cations, so they compare only between sites with like neighbours, and to about 0.03 electron. A positive imbalance makes Vzz more positive, but uneven p orbitals, which aren't counted, often outweigh it.", "Where the asymmetry is near 1, Vzz's sign and axis say little."]}, "run_times": {"this_property": ["r²SCAN+rVV10 single point with electric field gradients (72 atoms, 64 k-points, spin-polarised): 7.6 min on 16 vCPUs (AMD EPYC).", "r²SCAN+rVV10 single point (72 atoms, 64 k-points, spin-polarised): 12 min on 16 vCPUs (AMD EPYC).", "Together these used 5.2 vCPU-hours."]}}